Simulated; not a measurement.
{"formula": "CuBF4", "space_group": "P2_1/c", "property": "relaxed structure and formation energy", "method": {"name": "r²SCAN", "program": "dft", "known_error": "On oxides and halides in our tests, it missed measured formation enthalpies by 0.07 eV per atom and volumes by 1% on average. Its competing phases and elements may have used any of our builds. Put on one zero, their energies agreed within 0.13 meV per atom in nine of ten, but about one magnetic run in fifty ended in another state."}, "notes": ["The hull is built from a list of measured and predicted phases of these elements, in the same method. Most of those were relaxed by a learned potential and then loosely by DFT, which in a few left the potential's cell as it was.", "In our tests the cohesive energies of 22 transition metals missed by 0.4 eV per atom on average, and a compound carries its elements' errors in proportion.", "A label such as F1 counts that element's sites, in the structure's order.", "The formation energy is relative to fcc Cu, α-rhombohedral B and F₂ molecules.", "r²SCAN puts Cu's and Ag's filled d levels too high, so such a compound's gap is typically 1 to 2 eV too narrow, and can close."], "values": {"formation_energy_eV_per_atom": -2.406, "energy_above_hull_meV_per_atom": 70, "cohesive_energy_eV_per_atom": 4.67, "band_gap_eV": 1.71, "gap_is_direct": false, "least_direct_gap_eV": 1.77, "density_g_per_cm3": 3.51, "volume_Å3_per_atom": 11.87, "magnetic_order": "none", "dimensions_of_bonding": 3, "is_polar": false, "nearest_neighbours_Å": {"B–F": 1.38, "Cu–F": 1.94}, "neighbours": {"Cu": "4 F (2 at 1.94 to 1.96 and 2 at 2.32 to 2.37 Å, the nearest two 172° apart) and 1 Cu at 2.55 Å [CuF₄, all to one side, with angles of 83 to 172°]", "B": "4 F (2 at 1.38 and 2 at 1.43 Å)", "F1": "1 B at 1.38 Å and 1 Cu at 2.37 Å (B–F–Cu 127°)", "F2": "1 B at 1.43 Å and 1 Cu at 1.96 Å (B–F–Cu 131°)", "F3": "1 B at 1.43 Å and 1 Cu at 1.94 Å (B–F–Cu 133°)", "F4": "1 B at 1.38 Å and 1 Cu at 2.32 Å (B–F–Cu 131°)"}, "lowest_mixture_of_other_formulas": [{"formula": "Cu(BF4)F", "space_group": "C2/c", "share_of_atoms": 0.583, "formation_energy_eV_per_atom": -2.533, "structure_is_from": "Alexandria"}, {"formula": "BF3", "space_group": "P2_1/c", "share_of_atoms": 0.333, "formation_energy_eV_per_atom": -2.998, "structure_is_from": "the Materials Project"}, {"formula": "Cu", "share_of_atoms": 0.083}], "energy_above_that_mixture_meV_per_atom": 70}, "structure": {"cell": {"a": 4.737, "b": 9.16, "c": 7.299, "beta": 115.96}, "sites": [["Cu", "4e", 0.0208, 0.0301, 0.1761], ["B", "4e", 0.3198, 0.1755, 0.6499], ["F", "4e", 0.0534, 0.1483, 0.4729], ["F", "4e", 0.3044, 0.0986, 0.8166], ["F", "4e", 0.3365, 0.1727, 0.1971], ["F", "4e", 0.4085, 0.6364, 0.8626]], "relaxed_in": "r²SCAN", "before_relaxation": {"source": "a calculated one from the Alexandria database", "space_group": "P2_1/c", "cell": {"a": 4.882, "b": 9.345, "c": 7.499, "beta": 114.87}, "sites": [["Cu", "4e", 0.0275, 0.0296, 0.1771], ["B", "4e", 0.3093, 0.1742, 0.6515], ["F", "4e", 0.0539, 0.1482, 0.4793], ["F", "4e", 0.2864, 0.0989, 0.8148], ["F", "4e", 0.3276, 0.1748, 0.1985], ["F", "4e", 0.4233, 0.6346, 0.8582]]}}, "notes_on_the_results": {"notes": ["DFT reaches this structure both by itself and after a learned potential has taken the relaxation's first steps. No distortion of lower symmetry was looked for, except any that an order of spins or orbitals brings, so the crystal may be unstable against one.", "Through its 4 F, Cu shares corners with 4 B. Through its 4 F, B shares corners with 4 Cu.", "Another structure of this formula, one built by analogy with a form of AgBF₄, in space group Imma, lies 22 meV per atom above the crystal.", "No moments survive from a start with parallel spins.", "The band gap is indirect, from the zone-boundary point k = (0.5, 0, 0) to Γ. The least direct gap lies at Γ. Here k is in the reciprocal axes of the conventional cell."]}, "run_times": {"relaxation_and_ground_state": ["The learned potential PET-MAD, first guess at the structure, which DFT may not use (24 atoms): 18 s on 4 vCPUs (AMD EPYC).", "r²SCAN single point, 3 runs (24 atoms): from 8 s (40 k-points, spin-polarised) to 10 s (144 k-points) on 16 vCPUs (AMD EPYC), summing to 26 s.", "r²SCAN relaxation, 2 runs (24 atoms): 10 s (40 k-points, 9 steps) and 11 s (24 k-points, 7 steps) on 16 vCPUs (AMD EPYC).", "r²SCAN single point with band energies, 2 runs (24 atoms, 40 k-points): 7 s (bands at 20 k-points) and 14 s (bands at 89 k-points) on 16 vCPUs (AMD EPYC).", "Together these used 19 vCPU-minutes."]}}